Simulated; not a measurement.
{"formula": "NaHI2O6", "space_group": "C2/c", "property": "orbital make-up of the electronic states", "method": {"name": "r²SCAN, with Löwdin's projections of the states", "program": "our DFT code", "known_error": "In our tests on 61 crystals, our DFT code and VASP agreed within 0.05 eV on a centre and 1 point on a share nine times in ten, but another choice of orbitals often changes a share by 10 to 60% of itself, and typically moves a centre by 0.1 eV, or by 0.3 for an early metal's d and 0.7 for a metal's p."}, "notes": ["Our DFT code projects the states on free atoms' orbitals, made orthogonal by Löwdin's method, and our own script averages over energy, so counts and shares are approximate.", "A shell's centre is the mean energy of the middle 80% of its filled states, over all its element's atoms, and its marks are the means around their 10% and 90% points. Its count includes its share of the bonds, so a formally empty shell has one too.", "Energies are from the valence-band top, and states are counted down to −12 eV. A shell may have gaps between its marks, so its centre is a mean and needn't be a level. Weight in a distant band can pull a mark far out, and the centre too.", "The shares of the highest filled and the lowest empty state are means over any states that are degenerate with them. Those within 0.3 eV can differ, since a flatter band nearby can outweigh that state.", "The rest of the states lies in shells that aren't named, such as most elements' outer s, or in no orbital, as between the atoms. Most metals' empty p shells aren't projected on, so their neighbours' counts and shares take in part of that weight.", "These states are calculated without spin–orbit coupling, which would split I 5p.", "The remaining notes are on the crystal's structure and ground state.", "The gap in r²SCAN is typically 20 to 30% too narrow, by our tests."], "caution": "Some of these results are doubtful; see the notes after them.", "values": {"filled_shells": {"H 1s": {"electrons_per_atom": 0.4, "centre_eV": -7.22, "lower_mark_eV": -11.4, "upper_mark_eV": -3.3}, "I 5p": {"electrons_per_atom": 2.3, "centre_eV": -4.88, "lower_mark_eV": -7.5, "upper_mark_eV": -2.3}, "O 2p": {"electrons_per_atom": 4.9, "centre_eV": -2.22, "lower_mark_eV": -5.8, "upper_mark_eV": -0.5}}, "shares_within_0.3_eV_of_the_valence_band_top_percent": {"O 2p": 88, "I 5p": 4, "the rest": 7}, "shares_within_0.3_eV_of_the_conduction_band_bottom_percent": {"I 5p": 52, "O 2p": 31, "the rest": 17}, "shares_of_the_highest_filled_state_percent": {"O 2p": 89, "I 5p": 3, "the rest": 8}, "shares_of_the_lowest_empty_state_percent": {"I 5p": 50, "O 2p": 31, "H 1s": 1, "the rest": 18}}, "structure": {"cell": {"a": 8.247, "b": 12.316, "c": 6.424, "beta": 93.88}, "sites": [["Na", "4e", 0, 0.1079, 0.25], ["H", "4e", 0, 0.9043, 0.25], ["I", "8f", 0.1921, 0.3751, 0.1204], ["O", "8f", 0.0916, 0.0862, 0.9017], ["O", "8f", 0.1612, 0.4398, 0.3653], ["O", "8f", 0.2121, 0.237, 0.2137]], "relaxed_in": "r²SCAN", "starting_structure": "a calculated one from the Alexandria database"}, "ground_state": {"method": "r²SCAN", "program": "our DFT code", "energy_above_hull_meV_per_atom": 74, "magnetic_order": "none"}, "notes_on_the_results": {"notes": ["What a shell has below the lowest energy that is counted, as in the 2s bands of N, O and F, is left out, so its count can be short. That limit may run through a band here, so the marks and centres of H 1s may depend on it."]}, "run_times": {"this_property": ["Our DFT code, r²SCAN single point with density of states (20 atoms, 4×4×4 k-mesh, 576-point k-mesh for the density of states): 45 s on 16 vCPUs (Intel Xeon)."]}}